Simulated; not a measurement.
{"material": "amorphous SiO₂/largely crystalline HfO₂ with an oxide layer of 75% Ca and 25% Ra", "family": "dipole layers between amorphous silica and largely crystalline hafnia", "design": {"dopant": "Ca", "codopant": "Ra", "share": 25}, "added_cations_1e14_per_cm2": {"Ca": 5.44, "Ra": 1.81}, "method": "Learned potentials made this structure. NEP89 quenched the two films, and PET-MAD relaxed them, and then, with every mass set to 25 u, melted the middle of the stack at 5000 K, held it at 3200 K for 4.5 ps, cooled it to 1400 K in 9 ps and then to 100 K, and relaxed it. r²SCAN at 500 eV (PAW, Γ point, dipole correction) then relaxed it for up to 12 steps, towards 0.12 eV/Å. Atoms tagged 0 stayed where the potentials put them, and those tagged 2 moved as one body. The undoped stacks' and crystalline oxides' values were calculated beforehand in the DFT code, with the same PAW files. A threshold shift is the vacuum step of a blank, which is the same stack with a layer of HfO₂, less this stack's.", "check_against_measurements": "This method missed its check: for six elements, differences between mean shifts were 0.32 V off, where 0.25 was allowed and predicting no change gives 0.44. That supports a large change's direction, and not its size. The other quantities are unchecked. No measured shift was compared for Ca. No measured shift was compared for Ra.", "limits": "There is no silicon channel, gate metal or fixed charge, and the layer was put at the interface by hand. The potentials have no explicit long-range electrostatics. PET-MAD's energies favour large dipoles more than r²SCAN's do, so it probably exaggerates differences between layers. The slab's free faces can set its gap. The melt's height is fixed by an assumed volume for each oxide, which the added thickness mostly repeats.", "note": "This is one small glass. Its step scatters from glass to glass by 0.6 to 1.2 V, depending on the layer, so only the mean of many is a prediction. A state's shares are as the DFT code divides it among the atoms, and another division would give other shares.", "zero_of_the_shifts": "The blank only adds HfO₂ to HfO₂, which should shift nothing, yet its vacuum step lies 0.26 ± 0.05 V from that of the stack with no layer, for an unknown cause. So the zero of these shifts is unsure by about that much, and those from the blank were mostly more negative than the measured ones.", "threshold_shift_of_all_cells_V": {"mean": -1.107, "standard_error": 0.083, "cells": 127, "mean_from_the_stack_with_no_layer": -0.846}, "r2SCAN": {"vacuum_step_hafnia_less_silica_eV": -1.477, "slab_gap_eV": 4.014, "highest_filled_state_shares": {"O": 0.93, "Si": 0.0, "Hf": 0.04, "Ca": 0.01, "Ra": 0.01}, "lowest_empty_state_shares": {"O": 0.4, "Si": 0.0, "Hf": 0.6, "Ca": 0.0, "Ra": 0.0}, "threshold_shift_V": -0.419, "largest_force_left_eV_per_angstrom": 0.118, "dopants": {"Ca": {"effective_coordination_number": 5.06, "oxygen_bond_angstrom": 2.367, "share_of_its_oxygens_on_Si": 0.75, "share_of_its_oxygens_on_Hf": 0.38}, "Ra": {"effective_coordination_number": 6.37, "oxygen_bond_angstrom": 2.784, "share_of_its_oxygens_on_Si": 0.43, "share_of_its_oxygens_on_Hf": 0.64}}, "Si_O_Si_bridges": 42, "oxygens_on_one_Si": 13, "O_O_bonds": 0}, "structure_from_the_learned_potentials": {"cell_angstrom": [10.5, 10.5, 29.0], "elements": "O O O O Si Si O Si Si Si Si O O Si O O O O Si O O O Si O O O Si Si O Si Si Si Si O O O O Si O O O Si O Si O O O O Si O O O O O O Si Si O Si O O O O O Si O O O O Si O O Hf O O O O O O O O O O O O O O Hf O Hf O Hf O O Hf O O O O O Hf Hf O Hf O O O O O Hf O Hf Hf Hf O Hf O Hf O Hf O O O O O O Hf Hf Hf O Hf O O O Hf Hf Hf O O O O Hf Hf O O O Ca Ra O Ca Ca Ra O O O O O Ca Ca Ca", "tags": "1110011010111111010010010010010001010111011110111000001101001110101001011121111211222112221122121211212122222221122212121212111222121121211211121111111111111111", "positions_angstrom": [[1.399, 2.305, 8.803], [8.808, 7.745, 13.116], [5.828, 9.309, 19.55], [1.158, 9.436, 7.297], [10.282, 9.322, 8.103], [4.614, 10.112, 13.46], [0.574, 6.604, 11.919], [3.871, 9.848, 6.611], [8.699, 2.096, 14.242], [7.702, 5.45, 6.563], [4.152, 0.048, 9.57], [5.079, 6.533, 11.119], [3.42, 4.869, 11.871], [7.976, 6.33, 13.485], [10.22, 2.654, 14.343], [6.969, 4.149, 17.792], [6.388, 6.367, 6.363], [1.604, 3.207, 10.956], [8.786, 3.986, 8.956], [4.925, 8.612, 6.441], [10.299, 4.455, 9.344], [4.45, 1.598, 8.933], [5.206, 7.167, 7.124], [8.361, 10.402, 11.202], [5.641, 7.363, 8.689], [8.546, 9.056, 5.523], [4.713, 4.935, 10.953], [4.771, 2.083, 7.419], [7.656, 3.997, 5.828], [1.296, 3.853, 9.386], [1.164, 9.407, 5.685], [3.706, 4.853, 8.019], [9.131, 0.048, 5.926], [4.679, 4.721, 9.335], [3.899, 6.18, 7.084], [8.11, 3.542, 10.354], [9.299, 10.493, 7.556], [7.399, 3.886, 11.774], [3.957, 8.65, 13.409], [5.218, 10.205, 15.033], [9.624, 7.906, 7.643], [9.962, 10.119, 11.071], [4.153, 8.858, 10.395], [6.785, 9.974, 11.156], [5.801, 0.153, 10.094], [0.422, 7.996, 5.277], [2.825, 0.602, 10.51], [6.802, 8.386, 10.822], [5.41, 7.832, 10.199], [3.931, 3.467, 7.188], [6.352, 2.299, 7.287], [4.395, 0.877, 6.376], [0.125, 0.099, 5.22], [2.744, 9.601, 5.426], [9.065, 5.474, 14.3], [1.6, 1.62, 10.304], [9.46, 7.758, 6.007], [6.739, 6.883, 14.333], [7.792, 2.586, 6.634], [8.871, 6.288, 5.787], [0.728, 7.557, 14.309], [3.692, 0.93, 13.516], [8.004, 2.892, 12.905], [8.246, 1.367, 5.644], [1.385, 6.216, 15.1], [8.867, 2.793, 7.845], [3.838, 0.673, 17.934], [2.251, 5.004, 8.718], [7.91, 5.144, 8.168], [10.43, 7.718, 12.833], [3.472, 9.816, 8.199], [10.364, 9.34, 9.707], [3.685, 0.833, 15.877], [2.98, 6.124, 20.079], [1.496, 9.517, 23.778], [6.789, 8.741, 16.682], [8.934, 0.602, 17.948], [7.854, 2.479, 15.608], [3.599, 7.845, 18.027], [6.738, 6.019, 23.78], [5.408, 5.84, 19.458], [8.919, 8.182, 18.077], [1.81, 7.766, 21.961], [9.553, 9.522, 23.728], [9.55, 6.026, 23.735], [6.469, 1.036, 18.311], [2.53, 9.803, 16.17], [5.591, 0.769, 23.349], [4.34, 4.276, 21.768], [8.182, 6.022, 22.258], [0.729, 9.569, 20.004], [4.602, 7.722, 19.726], [4.34, 0.769, 21.762], [7.066, 4.271, 21.965], [6.817, 4.441, 19.709], [7.065, 0.77, 21.964], [0.999, 8.161, 17.995], [4.296, 6.029, 23.726], [8.234, 2.847, 19.994], [0.373, 5.984, 19.266], [5.594, 4.27, 23.352], [4.823, 0.963, 19.621], [7.064, 7.771, 21.967], [3.705, 4.18, 19.61], [1.813, 0.769, 21.96], [9.592, 0.77, 21.774], [9.552, 2.52, 23.729], [6.739, 9.521, 23.78], [1.811, 4.273, 21.955], [2.928, 9.518, 22.244], [4.297, 9.522, 23.717], [10.18, 0.75, 19.63], [2.257, 9.728, 18.398], [0.348, 0.768, 23.355], [9.592, 4.273, 21.775], [5.59, 7.77, 23.353], [0.539, 5.809, 16.451], [0.348, 4.269, 23.356], [5.404, 2.988, 19.643], [0.346, 7.768, 23.359], [2.745, 6.665, 15.863], [1.494, 6.015, 23.779], [1.0, 0.7, 18.03], [1.495, 2.522, 23.772], [1.582, 4.924, 14.171], [3.128, 2.362, 20.162], [7.901, 2.38, 17.565], [2.931, 6.02, 22.247], [8.18, 9.521, 22.256], [4.298, 2.521, 23.716], [10.001, 4.15, 19.684], [6.739, 2.52, 23.776], [8.592, 9.57, 20.148], [3.37, 9.565, 20.107], [8.182, 2.52, 22.255], [10.07, 7.938, 19.629], [2.93, 2.522, 22.242], [2.619, 4.426, 17.988], [0.447, 2.528, 20.083], [9.593, 7.767, 21.774], [8.335, 5.757, 20.101], [2.014, 6.376, 17.915], [7.417, 9.632, 18.331], [4.34, 7.769, 21.765], [0.13, 9.264, 12.304], [2.793, 2.485, 15.511], [2.932, 7.207, 12.006], [8.272, 6.094, 16.674], [0.25, 1.036, 10.996], [4.496, 8.057, 15.747], [7.265, 9.258, 14.469], [10.445, 9.859, 15.846], [7.808, 5.435, 12.108], [6.072, 10.185, 12.633], [8.66, 0.486, 14.181], [5.796, 3.881, 11.6], [9.623, 3.524, 17.79], [10.382, 4.432, 12.766], [2.974, 3.157, 13.336], [0.937, 3.427, 16.272]]}, "structure_after_r2SCAN": {"cell_angstrom": [10.5, 10.5, 29.0], "elements": "O O O O Si Si O Si Si Si Si O O Si O O O O Si O O O Si O O O Si Si O Si Si Si Si O O O O Si O O O Si O Si O O O O Si O O O O O O Si Si O Si O O O O O Si O O O O Si O O Hf O O O O O O O O O O O O O O Hf O Hf O Hf O O Hf O O O O O Hf Hf O Hf O O O O O Hf O Hf Hf Hf O Hf O Hf O Hf O O O O O O Hf Hf Hf O Hf O O O Hf Hf Hf O O O O Hf Hf O O O Ca Ra O Ca Ca Ra O O O O O Ca Ca Ca", "tags": "1110011010111111010010010010010001010111011110111000001101001110101001011121111211222112221122121211212122222221122212121212111222121121211211121111111111111111", "positions_angstrom": [[1.47, 2.322, 8.748], [8.857, 7.947, 12.953], [6.207, 9.764, 19.401], [1.158, 9.436, 7.297], [10.282, 9.322, 8.103], [4.734, 10.363, 13.307], [0.666, 6.822, 11.87], [3.871, 9.848, 6.611], [8.849, 2.376, 14.163], [7.702, 5.45, 6.563], [4.192, 0.034, 9.533], [5.157, 6.616, 11.121], [3.383, 5.056, 11.766], [8.002, 6.56, 13.37], [10.39, 2.895, 14.279], [7.26, 4.614, 17.656], [6.388, 6.367, 6.363], [1.723, 3.225, 10.908], [8.786, 3.986, 8.956], [4.925, 8.612, 6.441], [10.306, 4.406, 9.382], [4.45, 1.598, 8.933], [5.206, 7.167, 7.124], [8.423, 10.519, 11.063], [5.641, 7.363, 8.689], [8.546, 9.056, 5.523], [4.727, 5.046, 10.929], [4.771, 2.083, 7.419], [7.656, 3.997, 5.828], [1.321, 3.844, 9.368], [1.164, 9.407, 5.685], [3.706, 4.853, 8.019], [9.131, 0.048, 5.926], [4.698, 4.765, 9.323], [3.899, 6.18, 7.084], [8.033, 3.626, 10.322], [9.299, 10.493, 7.556], [7.405, 4.077, 11.746], [4.045, 8.919, 13.301], [5.435, 10.48, 14.827], [9.624, 7.906, 7.643], [10.018, 10.235, 11.002], [4.222, 8.908, 10.383], [6.868, 10.058, 10.99], [5.902, 0.089, 9.834], [0.422, 7.996, 5.277], [2.868, 0.587, 10.491], [6.889, 8.446, 10.783], [5.489, 7.89, 10.184], [3.931, 3.467, 7.188], [6.352, 2.299, 7.287], [4.395, 0.877, 6.376], [0.125, 0.099, 5.22], [2.744, 9.601, 5.426], [9.118, 5.717, 14.159], [1.691, 1.646, 10.25], [9.46, 7.758, 6.007], [6.803, 7.171, 14.24], [7.792, 2.586, 6.634], [8.871, 6.288, 5.787], [0.763, 7.823, 14.26], [3.849, 1.204, 13.366], [8.133, 3.157, 12.855], [8.246, 1.367, 5.644], [1.552, 6.542, 15.023], [8.867, 2.793, 7.845], [4.185, 1.14, 17.78], [2.251, 5.004, 8.718], [7.91, 5.144, 8.168], [10.49, 7.922, 12.778], [3.472, 9.816, 8.199], [10.414, 9.361, 9.697], [4.034, 1.215, 15.744], [3.345, 6.622, 19.92], [1.885, 10.035, 23.608], [7.069, 9.178, 16.552], [9.265, 1.091, 17.756], [7.995, 2.801, 15.494], [3.941, 8.277, 17.838], [7.128, 6.537, 23.61], [5.767, 6.347, 19.314], [9.258, 8.671, 17.922], [2.2, 8.285, 21.791], [9.943, 10.04, 23.558], [9.939, 6.544, 23.565], [6.798, 1.514, 18.192], [2.876, 10.218, 16.06], [5.98, 1.288, 23.179], [4.73, 4.795, 21.598], [8.572, 6.541, 22.088], [1.078, 10.103, 19.822], [4.948, 8.221, 19.538], [4.73, 1.288, 21.593], [7.456, 4.79, 21.795], [7.154, 4.936, 19.566], [7.455, 1.289, 21.794], [1.344, 8.634, 17.852], [4.686, 6.547, 23.556], [8.586, 3.345, 19.857], [0.739, 6.482, 19.164], [5.984, 4.789, 23.182], [5.164, 1.448, 19.466], [7.454, 8.289, 21.797], [4.076, 4.684, 19.441], [2.203, 1.288, 21.79], [9.982, 1.289, 21.604], [9.942, 3.039, 23.559], [7.129, 10.039, 23.61], [2.2, 4.791, 21.785], [3.318, 10.037, 22.074], [4.687, 10.04, 23.548], [10.52, 1.272, 19.432], [2.574, 10.227, 18.229], [0.737, 1.287, 23.185], [9.981, 4.791, 21.605], [5.98, 8.288, 23.183], [0.792, 6.164, 16.415], [0.738, 4.788, 23.186], [5.768, 3.466, 19.513], [0.735, 8.286, 23.189], [2.94, 7.067, 15.674], [1.884, 6.534, 23.609], [1.349, 1.233, 17.852], [1.885, 3.041, 23.602], [1.707, 5.225, 14.118], [3.492, 2.87, 19.992], [8.192, 2.85, 17.43], [3.32, 6.539, 22.077], [8.57, 10.039, 22.087], [4.687, 3.04, 23.547], [10.333, 4.657, 19.504], [7.129, 3.039, 23.606], [8.957, 10.095, 19.98], [3.727, 10.063, 19.93], [8.572, 3.039, 22.085], [10.425, 8.449, 19.449], [3.319, 3.04, 22.072], [3.008, 4.91, 17.816], [0.802, 3.048, 19.894], [9.982, 8.286, 21.604], [8.691, 6.255, 19.918], [2.326, 6.84, 17.774], [7.767, 10.104, 18.15], [4.729, 8.287, 21.595], [0.199, 9.474, 12.277], [3.021, 2.792, 15.365], [3.004, 7.412, 11.961], [8.523, 6.586, 16.559], [0.289, 1.144, 10.88], [4.773, 8.342, 15.577], [7.452, 9.557, 14.297], [10.81, 10.394, 15.585], [7.764, 5.646, 12.01], [6.152, 10.409, 12.422], [8.791, 0.779, 14.045], [5.784, 4.001, 11.647], [9.91, 3.991, 17.637], [10.483, 4.682, 12.735], [3.036, 3.356, 13.201], [1.232, 3.772, 16.221]]}, "run_times": ["melt and quench of 2 cells with the learned potential PET-MAD, 64 runs (160 atoms): 3,443 to 6,582 s each on 4 vCPUs (AMD EPYC, Intel Xeon).", "r²SCAN relaxation, 127 runs (160 atoms): 231 to 2,718 s each on 16 vCPUs (AMD EPYC, Intel Xeon).", "HSE06 single point, 4 runs (160 atoms): 812 to 946 s each on 16 vCPUs (Intel Xeon)."]}